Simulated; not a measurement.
{"formula": "Ho3Pd4Ge4", "space_group": "Immm", "property": "relaxed structure and formation energy", "method": {"name": "r²SCAN", "program": "our DFT code", "known_error": "On compounds of trivalent lanthanides with 4f in the core in our tests, it missed measured volumes by 1.5% and five formation enthalpies by 0.1 eV per atom on average. Its competing phases and elements may have used one too. Put on one zero, their energies agreed within 0.13 meV per atom in nine of ten, but about one magnetic run in fifty ended in another state."}, "notes": ["A learned potential took the relaxation's first steps, and DFT finished it. No distortion of lower symmetry was looked for, except any that an order of spins or orbitals brings, so the crystal may be unstable against one.", "The hull is built from a list of measured and predicted phases of these elements, in the same method. Most of those were relaxed by a learned potential and then loosely by DFT, which in a few left the potential's cell as it was.", "The states at the Fermi level are averaged over about 0.1 eV.", "A label such as Ho1 counts that element's sites, in the structure's order.", "Our list of phases has no other structure of this formula, so none was compared.", "Ho is calculated as trivalent, with its 4f electrons held in the core, so their moment and levels are left out. Its PAW file is pslibrary's, regenerated with an added f projector that was set by agreement with VASP.", "Holding 4f in the core leaves false steps in formation energy from one lanthanide to the next. The energy above the hull mostly cancels these steps. A frozen 4f shell overstates the lanthanides' contraction. In our r²SCAN tests against measured cells, insulators' volumes were typically 2% too large with Pr or Nd and 1 to 2% too small with Dy to Tm, against 0.5% too large with Y, La or Lu."], "values": {"formation_energy_eV_per_atom": -0.963, "energy_above_hull_meV_per_atom": 0, "band_gap_eV": 0.0, "states_at_fermi_level_per_eV_per_atom": 0.57, "unenhanced_sommerfeld_coefficient_mJ_per_K2_per_mol_of_atoms": 1.35, "density_g_per_cm3": 9.94, "volume_Å3_per_atom": 18.39, "magnetic_order_without_4f_moments": "none", "dimensions_of_bonding": 3, "is_polar": false, "nearest_neighbours_Å": {"Pd–Ge": 2.56, "Ho–Ge": 2.99}, "neighbours": {"Ho1": "6 Ge at 3.02 Å and 8 Pd at 3.50 Å", "Ho2": "6 Ge (2 at 2.99 and 4 at 3.02 Å), 6 Pd (4 at 3.03 and 2 at 3.09 Å) and 1 Ho at 3.51 Å", "Pd": "4 Ge (1 at 2.56, 1 at 2.57 and 2 at 2.58 Å), 3 Pd (1 at 2.83 and 2 at 3.00 Å) and 5 Ho (2 at 3.03, 1 at 3.09 and 2 at 3.50 Å)", "Ge1": "2 Pd at 2.56 Å, 1 Ge at 2.64 Å and 6 Ho at 3.02 Å", "Ge2": "6 Pd (2 at 2.57 and 4 at 2.58 Å) and 3 Ho (2 at 2.99 and 1 at 3.02 Å)"}, "lowest_mixture_of_other_formulas": [{"formula": "HoPdGe", "space_group": "Pmmn", "share_of_atoms": 0.545, "formation_energy_eV_per_atom": -1.065, "structure_is_from": "the Materials Project"}, {"formula": "HoPd2Ge2", "space_group": "I4/mmm", "share_of_atoms": 0.455, "formation_energy_eV_per_atom": -0.823, "structure_is_from": "the Materials Project"}], "energy_above_that_mixture_meV_per_atom": -8}, "measured": ["Measured at an unlisted temperature: a = 4.119 Å, b = 6.966 Å and c = 13.782 Å (Wawrzyńska et al., Journal of Alloys and Compounds 350, 68, 2003; COD 1532251). The relaxed volume is 2.3% larger. In the measured cell, the relaxed fractional coordinates put every atom within 0.07 Å of its measured place.", "The measured magnetic order is antiferromagnetic, by neutron diffraction, on a powder (Wawrzyńska and Szytuła, Materials Science-Poland, 2006). The calculation holds the 4f electrons of Ho in the core, and so leaves out their moments.", "A real order can be non-collinear, or repeat over a longer distance than any of the few arrangements that are calculated.", "Measured: volume 17.97 Å³/atom (diffraction)."], "structure": {"cell": {"a": 4.142, "b": 7.043, "c": 13.866}, "sites": [["Ho", "2a", 0, 0, 0], ["Ho", "4j", 0.5, 0, 0.3736], ["Pd", "8l", 0, 0.2987, 0.3242], ["Ge", "4h", 0, 0.1876, 0.5], ["Ge", "4i", 0, 0, 0.2177]], "relaxed_in": "r²SCAN", "before_relaxation": {"source": "a measured one from the Crystallography Open Database", "space_group": "Immm", "cell": {"a": 4.119, "b": 6.966, "c": 13.782}, "sites": [["Ho", "2a", 0, 0, 0], ["Ho", "4j", 0.5, 0, 0.374], ["Pd", "8l", 0, 0.295, 0.328], ["Ge", "4h", 0, 0.187, 0.5], ["Ge", "4i", 0, 0, 0.213]]}}, "notes_on_the_results": {"notes": ["The formation energy is relative to hcp Ho (taken without spin, though weak 5d moments would lower it by about 20 meV per atom), fcc Pd (ferromagnetic in r²SCAN, unlike the real metal; the moments lower it by about 10 meV per atom) and diamond Ge.", "The relaxed crystal is itself among the listed phases, one from the Materials Project, and the Materials Project or the COD lists a sample in its space group.", "No lower state came from starting with parallel or opposed spins."]}, "run_times": {"relaxation_and_ground_state": ["Our DFT code, r²SCAN single point, 9 runs (11 atoms): from 14 s (160 k-points, light settings) to 35 s (432 k-points) on 4 vCPUs (AMD EPYC), summing to 3.4 min.", "Our DFT code, r²SCAN single point, 3 runs (spin-polarised, light settings): from 11 s (11 atoms, 160 k-points) to 25 s (22 atoms, 96 k-points) on 16 vCPUs (AMD EPYC), summing to 53 s.", "Our DFT code, r²SCAN relaxation (11 atoms, 192 k-points, 4 steps): 13 s on 16 vCPUs (AMD EPYC).", "Our DFT code, r²SCAN single point with band energies (11 atoms, 240 k-points, bands at 171 k-points): 17 s on 16 vCPUs (AMD EPYC).", "Together these used 36 vCPU-minutes."]}}